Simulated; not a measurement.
{"formula": "GaF3", "space_group": "R-3c", "property": "point defect", "of": {"defect": "interstitial H"}, "method": {"name": "r²SCAN supercell at one k-point, searched from several starting structures in PBEsol, corrected for its size, and set against HSE06's band edges", "program": "VASP 6.6.1, with our DFT code for the band edges and the permittivity, and pydefect 0.10.1 for the correction", "known_error": "Hydrogen's levels were 0.07 eV from measured ones on average in eight semiconductors, though in wide gaps it came out deep where a shallow state is also seen; formation energies were 0.5 eV off for Schottky and Frenkel pairs, nearly all in halides, and a like calculation of neutral oxygen vacancies was 0.8 eV off."}, "notes": ["Charges from +1 to −1 were calculated, in a supercell of 64 atoms whose images lie 9.9 Å apart. There, at one mean-value k-point, away from Γ, VASP relaxed ten defect structures with PBEsol, and then, with r²SCAN, the best at each charge that the defect held. A relaxation stops, often at its first step in the second functional, once it is predicted to gain under 4 meV more in the first or 8 meV in the second, and that gain is counted. One that runs out of steps may have up to 50 meV left. The size correction (after Kumagai and Oba) uses a static permittivity of 5.8 to 6.6 by axis.", "The remaining notes are on the crystal's structure and ground state.", "The gap of a halide in r²SCAN is typically 25 to 35% too narrow, by our tests."], "caution": "Some of these results are doubtful; see the notes after them.", "structure": {"cell": {"a": 4.936, "c": 13.1}, "sites": [["Ga", "6b", 0, 0, 0], ["F", "18e", 0.3805, 0, 0.25]], "relaxed_in": "r²SCAN", "starting_structure": "a measured one from the Crystallography Open Database"}, "values": {"host_band_gap_eV": 7.75, "stable_charges": [1, -1], "further_charges_may_be_stable": true, "transition_levels": [{"charges": "+1/-1", "above_valence_band_eV": 6.76, "below_conduction_band_eV": 0.98}], "formation_energy_with_fermi_level_at_valence_band_top_eV": {"+1": -3.75, "-1": 9.78}, "formation_energy_with_fermi_level_in_mid_gap_eV": 0.12, "growth_for_these_energies": {"favours_the_defect": "most", "chemical_potentials_from_elements_at_0_K_eV": {"H": -0.71}, "in_equilibrium_with": ["H₂ gas at 1000 K and 1 bar"]}}, "ground_state": {"method": "r²SCAN", "program": "our DFT code", "energy_above_hull_meV_per_atom": 0, "magnetic_order": "none"}, "notes_on_the_results": {"notes": ["Aligned by the mean electrostatic potential, HSE06's valence-band top lies 1.13 eV below r²SCAN's, and its conduction-band bottom 0.41 eV above r²SCAN's, whose gap is 6.21 eV with the supercell's settings. Unless it is said below, a deep level stays put while those edges move, so its depth changes by that edge's shift.", "The level (+1/−1) takes more than one electron at once, but there the charge 0 lies 0.01 eV higher with its electron self-trapped (and its self-interaction taken out), so near that a negative U isn't shown.", "At a charge of +1, it has 2 F at 1.14 to 1.18 Å. At a charge of −1, it has 1 Ga at 1.49 Å.", "The following capture's numbers are only for information, and aren't settled, since one of its two states is never stable. At a charge of 0 the defect can capture a hole from the valence-band top, which frees 6.78 eV. The atoms then move, by 2.8 amu^½ Å in mass-weighted distance, and give 2.11 eV to phonons, so the emission peaks at 4.67 eV. Of that relaxation, 0.54 eV is the correction for the cell's size, mostly for the ions' polarisation beyond it. The motion and its forces are only those within the cell. By the forces that set off that motion, the phonons' mean energy is 63 meV, and so the Huang–Rhys factor is 33. That makes the band 0.86 eV wide at half its height in the cold, and 0.94 eV at 300 K. The two states' parabolas cross 2.6 eV up, which is the classical barrier to capture without light. Any error in HSE06's gap passes into these energies. This capture is at the level (+1/0), 6.78 eV above the valence-band top and 0.97 eV below the conduction-band bottom. That isn't among the levels above, since the state at a charge of 0 misses being stable by 0.01 eV where it comes nearest. In that state the electron traps itself. 53% of its orbital is on one Ga, with 20% in all on three F nearby. The Ga's 6 bonds to F, of 1.86 to 2.07 Å, lengthen by between 0.08 and 0.34 Å.", "With the Fermi level at the valence-band top, the formation energy is 3.02 eV at a charge of 0. By these runs that charge is never stable.", "H₂ is taken as no richer than at 1000 K and 1 bar, and all else is at 0 K. Steam and hydrogen's other gaseous compounds are counted only as solids at 0 K, so in a crystal that hydrogen reduces easily the true formation energy is higher. With the Fermi level less than 3.75 eV above the valence-band top its energy is below zero, so it would form until it had pushed the Fermi level back.", "Only the nearest neighbours are listed, so longer bonds may be left out. HSE06 often makes so wide a gap too narrow, by a few tenths of an eV or, in the widest, by over 2 eV, so levels may lie further from one edge or both than is given, and one just inside the true gap may be missed. The edges' error also passes into the formation energies of charged states, and of those with a shallow or localised carrier."]}, "run_times": {"this_property": ["Our DFT code, r²SCAN single point (8 atoms, 100 k-points): 3 s on 4 vCPUs (AMD EPYC 9R45).", "Our DFT code, HSE06 single point with band energies (8 atoms, 4×4×4 k-mesh, bands at 2 k-points): 14 s on 16 vCPUs (Intel Xeon).", "Our DFT code, r²SCAN single point with band energies (8 atoms, 6×6×6 k-mesh, bands at 4 k-points): 5 s on 4 vCPUs (Intel Xeon).", "Our DFT code, r²SCAN DFPT Γ-point phonons, permittivity and Born charges with their ground state (8 atoms, 100 k-points, further k-points of its own for the field's response): 25 s on 4 vCPUs (AMD EPYC).", "pydefect, finite-size charge corrections, 14 runs: 2 to 3 s each on 4 vCPUs (AMD EPYC), summing to 31 s.", "Its runs, timed or not, include those on the perfect crystal, and any on an element, but not those behind its hull of competing phases."]}}